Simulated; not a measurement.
{"formula": "C16H10", "space_group": "P2_1/c", "property": "band gap", "method": {"name": "HSE06, without phonons or spin–orbit coupling, but for the values that name the coupling", "program": "dft", "known_error": ""}, "notes": ["Coordinates of k are in the reciprocal axes of the conventional cell."], "structure": {"cell": {"a": 6.471, "b": 5.932, "c": 14.202, "beta": 102.69}, "sites": [["C", "4e", 0.0013, 0.2149, 0.1656], ["C", "4e", 0.0962, 0.7112, 0.6037], ["C", "4e", 0.1163, 0.1453, 0.9067], ["C", "4e", 0.1618, 0.5706, 0.3757], ["C", "4e", 0.2113, 0.1478, 0.1761], ["C", "4e", 0.2577, 0.565, 0.6449], ["C", "4e", 0.2811, 0.2052, 0.4471], ["C", "4e", 0.4225, 0.0728, 0.4809], ["H", "4e", 0.0359, 0.6195, 0.8105], ["H", "4e", 0.1321, 0.624, 0.0785], ["H", "4e", 0.3252, 0.6241, 0.3854], ["H", "4e", 0.3384, 0.2623, 0.2076], ["H", "4e", 0.4205, 0.6178, 0.6512]], "relaxed_in": "r²SCAN+rVV10", "starting_structure": "a measured one from the Crystallography Open Database"}, "values": {"band_gap_eV": 2.96, "gap_type": "indirect, but nearly direct", "valence_top_at": "zone-boundary point k = (0, 0.5, 0)", "conduction_bottom_at": "zone-boundary point k = (0.5, 0, 0)", "least_direct_gap_eV": 2.99, "least_direct_gap_at": "zone-boundary point k = (0.5, 0, 0)", "band_gap_with_spin_orbit_eV": 2.96}, "ground_state": {"method": "r²SCAN+rVV10", "program": "dft", "energy_above_hull_meV_per_atom": 300, "band_gap_eV": 2.36, "magnetic_order": "none"}, "notes_on_the_results": {"notes": ["Spin–orbit coupling doesn't change the gap in r²SCAN on this structure, and so is taken not to change HSE06's."]}, "run_times": {"this_property": ["HSE06 single point with band energies (52 atoms, 24 k-points, bands at 5 k-points): 23 s on 32 vCPUs (AMD EPYC).", "r²SCAN single point, 2 runs (52 atoms): 7 s (24 k-points) and 9 s (80 k-points) on 16 vCPUs (AMD EPYC).", "r²SCAN single point with band energies, 5 runs (52 atoms, 24 k-points): from 7 s (bands at 8 k-points) to 14 s (bands at 56 k-points) on 16 vCPUs (AMD EPYC), summing to 52 s.", "r²SCAN+SOC single point with band energies (52 atoms, 24 k-points, with a search for the band edges over many further k-points): 15 s on 16 vCPUs (AMD EPYC).", "Together these used 34 vCPU-minutes.", "Of these, the runs added for a study of the band edges with spin–orbit coupling (methods run: r²SCAN, r²SCAN+SOC) used 22 vCPU-minutes.", "A calculation may also rest on runs that weren't added for it."]}}